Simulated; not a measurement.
{"material": "amorphous SiO₂/largely crystalline HfO₂ with an oxide layer of 50% Ho and 50% W", "family": "dipole layers between amorphous silica and largely crystalline hafnia", "design": {"dopant": "W", "codopant": "Ho", "share": 50}, "added_cations_1e14_per_cm2": {"Ho": 3.63, "W": 3.63}, "method": "Learned potentials made this structure. NEP89 quenched the two films, and PET-MAD relaxed them, and then, with every mass set to 25 u, melted the middle of the stack at 5000 K, held it at 3200 K for 4.5 ps, cooled it to 1400 K in 9 ps and then to 100 K, and relaxed it. r²SCAN in our DFT code at 500 eV (PAW, Γ point, dipole correction) then relaxed it for up to 12 steps, towards 0.12 eV/Å. Atoms tagged 0 stayed where the potentials put them, and those tagged 2 moved as one body. The undoped stacks' and crystalline oxides' values were calculated beforehand in our DFT code, with the same PAW files. A threshold shift is the vacuum step of a blank, which is the same stack with a layer of HfO₂, less this stack's. The learned potential is poor for open 4f shells, so it melted Y in place of Ho, and only the DFT relaxation tells the two apart. There Ho is trivalent, with its 4f electrons held in the core, so their levels are left out of the gap.", "check_against_measurements": "This method missed its check: for six elements, differences between mean shifts were 0.32 V off, where 0.25 was allowed and predicting no change gives 0.44. That supports a large change's direction, and not its size. The other quantities are unchecked. No measured shift was compared for Ho. No measured shift was compared for W.", "limits": "There is no silicon channel, gate metal or fixed charge, and the layer was put at the interface by hand. The potentials have no explicit long-range electrostatics. PET-MAD's energies favour large dipoles more than r²SCAN's do, so it probably exaggerates differences between layers. The slab's free faces can set its gap. The melt's height is fixed by an assumed volume for each oxide, which the added thickness mostly repeats.", "note": "This is one small glass. Its step scatters from glass to glass by 0.6 to 1.2 V, depending on the layer, so only the mean of many is a prediction. A state's shares are as our DFT code divides it among the atoms, and another division would give other shares.", "caution": "Some of these results are doubtful; see the notes after them.", "zero_of_the_shifts": "The blank only adds HfO₂ to HfO₂, which should shift nothing, yet its vacuum step lies 0.26 ± 0.05 V from that of the stack with no layer, for an unknown cause. So the zero of these shifts is unsure by about that much, and those from the blank were mostly more negative than the measured ones. This layer's mean shift is negative from the blank and positive from the stack with no layer, so the calculation doesn't show which way it moves a threshold.", "threshold_shift_of_all_cells_V": {"mean": -0.226, "standard_error": 0.082, "cells": 126, "mean_from_the_stack_with_no_layer": 0.037}, "r2SCAN": {"vacuum_step_hafnia_less_silica_eV": -1.866, "slab_gap_eV": 2.922, "highest_filled_state_shares": {"O": 0.95, "Si": 0.03, "Hf": 0.0, "W": 0.0, "Ho": 0.01}, "lowest_empty_state_shares": {"O": 0.4, "Si": 0.01, "Hf": 0.07, "W": 0.52, "Ho": 0.0}, "threshold_shift_V": 0.221, "largest_force_left_eV_per_angstrom": 0.083, "dopants": {"Ho": {"effective_coordination_number": 6.04, "oxygen_bond_angstrom": 2.281, "share_of_its_oxygens_on_Si": 0.5, "share_of_its_oxygens_on_Hf": 0.32}, "W": {"effective_coordination_number": 4.16, "oxygen_bond_angstrom": 1.806, "share_of_its_oxygens_on_Si": 0.11, "share_of_its_oxygens_on_Hf": 0.56}}, "Si_O_Si_bridges": 42, "oxygens_on_one_Si": 12, "O_O_bonds": 0}, "structure_from_the_learned_potentials": {"cell_angstrom": [10.5, 10.5, 30.0], "elements": "O O O O O O Si Si Si O O O Si O Si Si Si Si O O O O O Si O O O Si O O Si O O O Si O O O Si O O Si O O O O O Si Si O Si O O O O O Si O O Si O Si O Si Si Si O O Si O O O O Hf Hf O Hf Hf O O Hf O O O Hf O O O O O O O Hf O Hf O O O O O Hf Hf O O O Hf Hf Hf O Hf O Hf O O O Hf O Hf O O O O O Hf O O O O O Hf O O Hf O Hf O O O Hf O O Hf Hf O W O W O O O O O W O Ho O O O O Ho O O W O O O Ho O O Ho", "tags": "11001100000011010001100001110101101101101100000100001011100001010101011112222112122221212122212121222122211211112112121221211112221211111111221211111111111111111111111111", "positions_angstrom": [[0.757, 7.521, 11.999], [3.229, 5.672, 10.845], [2.245, 6.961, 5.984], [9.739, 0.756, 5.197], [0.17, 1.955, 10.748], [7.277, 10.127, 10.126], [4.377, 3.445, 6.765], [8.325, 4.834, 6.545], [2.793, 5.748, 6.912], [3.972, 4.904, 6.133], [1.731, 2.239, 8.835], [9.006, 8.667, 5.525], [8.687, 3.786, 13.734], [2.33, 0.316, 10.405], [6.05, 4.673, 8.773], [10.111, 1.55, 12.224], [5.438, 9.182, 6.601], [8.047, 7.608, 6.322], [8.058, 1.578, 6.968], [0.837, 0.792, 12.87], [0.202, 9.134, 9.917], [2.16, 9.079, 7.734], [0.265, 2.458, 6.774], [9.608, 6.411, 8.556], [4.755, 3.789, 8.325], [6.907, 4.064, 10.015], [3.167, 9.408, 12.435], [7.836, 9.908, 11.65], [3.973, 8.956, 5.926], [2.512, 2.049, 15.684], [6.451, 1.424, 6.845], [6.951, 6.007, 11.87], [9.868, 2.926, 13.054], [10.213, 9.863, 7.404], [10.161, 7.922, 10.931], [2.664, 2.952, 11.198], [1.187, 9.284, 5.327], [5.462, 6.094, 9.408], [3.462, 4.266, 11.743], [9.506, 5.06, 7.658], [9.556, 6.542, 10.178], [10.044, 8.942, 15.981], [5.422, 9.258, 8.244], [1.712, 4.614, 7.384], [3.032, 2.526, 6.651], [6.487, 8.022, 6.195], [5.645, 2.652, 6.133], [3.949, 6.646, 9.699], [9.346, 2.083, 6.108], [3.34, 6.514, 8.224], [2.411, 8.58, 6.198], [6.914, 4.845, 7.392], [5.042, 4.012, 11.798], [8.411, 7.38, 7.931], [8.816, 8.554, 11.697], [8.717, 0.687, 12.095], [1.747, 1.846, 10.379], [0.404, 7.352, 8.327], [8.251, 6.157, 5.608], [1.647, 2.975, 7.406], [6.047, 0.08, 6.042], [3.428, 9.701, 10.867], [5.942, 1.275, 8.378], [6.602, 4.483, 11.604], [10.173, 9.781, 5.783], [5.892, 10.416, 9.312], [8.738, 3.546, 5.624], [4.807, 10.468, 10.497], [0.667, 8.96, 8.348], [7.436, 3.628, 12.717], [6.704, 9.424, 12.741], [2.491, 10.105, 17.114], [2.023, 9.463, 21.136], [1.991, 4.393, 23.271], [8.988, 4.387, 23.277], [0.239, 0.251, 22.979], [0.245, 6.976, 24.372], [7.071, 8.37, 20.715], [1.888, 4.169, 21.133], [7.242, 5.502, 22.992], [0.382, 8.364, 20.666], [7.242, 0.253, 22.986], [5.494, 5.832, 24.803], [0.224, 2.973, 22.788], [3.741, 1.723, 24.372], [0.24, 3.971, 19.106], [1.989, 0.583, 24.789], [3.994, 6.435, 15.776], [5.488, 3.021, 24.756], [5.268, 7.066, 20.582], [2.0, 8.276, 24.735], [3.758, 8.225, 22.784], [0.236, 1.724, 24.371], [0.455, 7.861, 16.868], [3.749, 6.978, 24.371], [7.252, 4.009, 19.204], [8.995, 8.274, 24.749], [6.7, 5.726, 14.848], [1.995, 5.836, 24.795], [1.983, 3.023, 24.738], [5.495, 9.638, 23.267], [1.837, 5.452, 19.44], [8.991, 0.578, 24.797], [3.744, 0.253, 22.977], [5.499, 8.274, 24.747], [8.997, 5.245, 19.384], [3.691, 2.775, 20.556], [5.494, 4.387, 23.28], [0.482, 4.079, 15.811], [0.308, 2.687, 20.725], [2.182, 6.987, 20.668], [2.544, 7.771, 16.754], [5.486, 0.578, 24.795], [1.977, 1.695, 20.613], [3.804, 4.588, 19.423], [7.238, 1.724, 24.379], [5.423, 9.478, 21.132], [8.99, 9.637, 23.27], [2.918, 4.754, 13.202], [8.998, 5.831, 24.801], [3.749, 2.974, 22.791], [5.452, 1.796, 20.397], [3.746, 5.5, 22.987], [3.684, 8.385, 20.513], [3.308, 2.099, 18.443], [5.636, 4.164, 21.228], [9.168, 5.36, 14.009], [8.982, 3.021, 24.755], [7.237, 2.971, 22.794], [1.993, 9.642, 23.264], [3.416, 8.128, 18.524], [0.241, 5.499, 22.986], [5.687, 5.399, 19.648], [10.456, 9.888, 19.269], [7.178, 2.666, 20.698], [9.024, 4.121, 21.14], [0.497, 9.913, 15.205], [8.985, 8.98, 21.21], [10.218, 6.068, 15.628], [1.516, 6.45, 14.886], [0.239, 8.224, 22.786], [7.247, 6.978, 24.378], [9.516, 3.195, 16.826], [7.248, 8.222, 22.789], [2.207, 1.328, 17.295], [9.018, 1.533, 20.267], [8.932, 0.182, 18.645], [9.177, 7.834, 15.119], [10.453, 6.629, 19.653], [4.857, 7.495, 13.088], [7.621, 6.606, 19.898], [6.07, 6.0, 17.713], [5.495, 5.522, 16.097], [9.108, 5.143, 17.294], [2.608, 7.12, 12.978], [3.284, 8.657, 14.923], [7.491, 9.823, 19.221], [6.167, 8.588, 15.244], [0.467, 1.699, 17.615], [2.272, 0.142, 14.18], [8.424, 3.132, 15.22], [3.579, 8.153, 10.244], [5.048, 9.095, 14.005], [4.776, 3.918, 16.044], [8.404, 1.716, 17.8], [9.077, 9.767, 17.028], [7.558, 7.24, 13.418], [4.58, 0.325, 14.166], [2.101, 5.843, 17.483], [2.573, 4.479, 15.384]]}, "structure_after_r2SCAN": {"cell_angstrom": [10.5, 10.5, 30.0], "elements": "O O O O O O Si Si Si O O O Si O Si Si Si Si O O O O O Si O O O Si O O Si O O O Si O O O Si O O Si O O O O O Si Si O Si O O O O O Si O O Si O Si O Si Si Si O O Si O O O O Hf Hf O Hf Hf O O Hf O O O Hf O O O O O O O Hf O Hf O O O O O Hf Hf O O O Hf Hf Hf O Hf O Hf O O O Hf O Hf O O O O O Hf O O O O O Hf O O Hf O Hf O O O Hf O O Hf Hf O W O W O O O O O W O Ho O O O O Ho O O W O O O Ho O O Ho", "tags": "11001100000011010001100001110101101101101100000100001011100001010101011112222112122221212122212121222122211211112112121221211112221211111111221211111111111111111111111111", "positions_angstrom": [[0.808, 7.505, 11.958], [3.234, 5.618, 10.804], [2.245, 6.961, 5.984], [9.739, 0.756, 5.197], [0.156, 1.844, 10.686], [7.287, 10.09, 10.116], [4.377, 3.445, 6.765], [8.325, 4.834, 6.545], [2.793, 5.748, 6.912], [3.972, 4.904, 6.133], [1.731, 2.239, 8.835], [9.006, 8.667, 5.525], [8.633, 3.642, 13.631], [2.335, 0.243, 10.34], [6.05, 4.673, 8.773], [10.132, 1.463, 12.175], [5.438, 9.182, 6.601], [8.047, 7.608, 6.322], [8.058, 1.578, 6.968], [0.904, 0.774, 12.814], [0.18, 9.124, 9.916], [2.16, 9.079, 7.734], [0.265, 2.458, 6.774], [9.608, 6.411, 8.556], [4.755, 3.789, 8.325], [6.916, 3.975, 9.947], [3.225, 9.346, 12.384], [7.855, 9.83, 11.625], [3.973, 8.956, 5.926], [2.362, 1.856, 15.509], [6.451, 1.424, 6.845], [6.983, 5.866, 11.783], [9.868, 2.85, 12.97], [10.213, 9.863, 7.404], [10.178, 7.887, 10.918], [2.656, 2.868, 11.171], [1.187, 9.284, 5.327], [5.482, 6.082, 9.421], [3.457, 4.188, 11.669], [9.506, 5.06, 7.658], [9.571, 6.511, 10.175], [9.96, 8.76, 15.774], [5.422, 9.258, 8.244], [1.712, 4.614, 7.384], [3.032, 2.526, 6.651], [6.487, 8.022, 6.195], [5.645, 2.652, 6.133], [3.963, 6.614, 9.685], [9.346, 2.083, 6.108], [3.34, 6.514, 8.224], [2.411, 8.58, 6.198], [6.914, 4.845, 7.392], [5.033, 3.919, 11.711], [8.411, 7.38, 7.931], [8.806, 8.466, 11.688], [8.751, 0.578, 12.11], [1.74, 1.77, 10.349], [0.404, 7.352, 8.327], [8.251, 6.157, 5.608], [1.647, 2.975, 7.406], [6.047, 0.08, 6.042], [3.453, 9.659, 10.818], [5.942, 1.275, 8.378], [6.602, 4.353, 11.526], [10.173, 9.781, 5.783], [5.906, 10.413, 9.3], [8.738, 3.546, 5.624], [4.823, 10.456, 10.49], [0.667, 8.96, 8.348], [7.405, 3.442, 12.6], [6.694, 9.356, 12.699], [2.404, 9.883, 16.884], [1.794, 9.196, 20.871], [1.753, 4.105, 23.0], [8.75, 4.099, 23.006], [0.001, -0.036, 22.709], [0.006, 6.689, 24.102], [6.842, 8.126, 20.439], [1.632, 3.914, 20.862], [7.004, 5.214, 22.722], [0.15, 8.113, 20.396], [7.004, -0.035, 22.716], [5.255, 5.545, 24.533], [-0.015, 2.685, 22.518], [3.502, 1.436, 24.101], [-0.023, 3.693, 18.819], [1.751, 0.296, 24.519], [3.868, 6.175, 15.577], [5.25, 2.733, 24.486], [5.04, 6.807, 20.351], [1.761, 7.989, 24.465], [3.52, 7.938, 22.513], [-0.003, 1.437, 24.101], [0.337, 7.696, 16.709], [3.511, 6.691, 24.101], [7.025, 3.752, 18.956], [8.756, 7.986, 24.479], [6.567, 5.522, 14.606], [1.757, 5.549, 24.525], [1.744, 2.735, 24.468], [5.256, 9.35, 22.997], [1.592, 5.202, 19.188], [8.752, 0.291, 24.526], [3.505, -0.035, 22.707], [5.261, 7.987, 24.476], [8.744, 5.006, 19.155], [3.484, 2.536, 20.293], [5.256, 4.1, 23.009], [0.369, 3.882, 15.653], [0.08, 2.411, 20.452], [1.963, 6.748, 20.363], [2.424, 7.566, 16.498], [5.247, 0.29, 24.524], [1.762, 1.452, 20.351], [3.569, 4.359, 19.168], [7.0, 1.437, 24.108], [5.199, 9.227, 20.866], [8.752, 9.35, 22.999], [2.91, 4.671, 13.121], [8.759, 5.543, 24.53], [3.51, 2.686, 22.52], [5.227, 1.53, 20.147], [3.508, 5.213, 22.716], [3.475, 8.136, 20.248], [3.163, 1.889, 18.231], [5.394, 3.89, 20.957], [9.073, 5.218, 13.908], [8.743, 2.734, 24.484], [6.998, 2.684, 22.523], [1.754, 9.354, 22.993], [3.314, 7.857, 18.262], [0.002, 5.211, 22.716], [5.449, 5.153, 19.397], [10.235, 9.637, 19.021], [6.951, 2.396, 20.426], [8.796, 3.848, 20.883], [0.456, 9.706, 15.02], [8.747, 8.729, 20.947], [10.145, 5.886, 15.521], [1.44, 6.289, 14.739], [-0.0, 7.936, 22.516], [7.008, 6.69, 24.108], [9.424, 3.005, 16.691], [7.01, 7.935, 22.518], [2.064, 1.097, 17.099], [8.794, 1.258, 20.035], [8.718, -0.059, 18.379], [9.114, 7.646, 14.924], [10.215, 6.357, 19.445], [4.889, 7.386, 12.962], [7.374, 6.353, 19.663], [5.907, 5.703, 17.474], [5.367, 5.245, 15.841], [8.949, 4.965, 17.091], [2.63, 6.998, 12.914], [3.244, 8.438, 14.752], [7.269, 9.563, 18.919], [6.126, 8.39, 15.16], [0.325, 1.442, 17.433], [2.269, -0.047, 14.093], [8.327, 2.962, 15.088], [3.606, 8.119, 10.214], [5.078, 8.977, 13.897], [4.64, 3.644, 15.765], [8.234, 1.501, 17.575], [8.926, 9.589, 16.746], [7.51, 7.1, 13.321], [4.546, 0.162, 14.234], [1.878, 5.606, 17.241], [2.444, 4.276, 15.218]]}, "notes_on_the_results": {"known_limit": "Where our DFT code holds a lanthanide's 4f shell in the core, it uses pslibrary's PAW files with an added f projector. That projector was set by agreement with VASP, so a repeat in VASP isn't wholly independent. "}, "run_times": ["melt and quench of 2 cells with the learned potential PET-MAD, 64 runs (170 atoms): 2,266 to 6,085 s each on 4 vCPUs (AMD EPYC, Intel Xeon).", "r²SCAN relaxation in our DFT code, 127 runs (170 atoms): 151 to 2,371 s each on 16 vCPUs (AMD EPYC, Intel Xeon).", "HSE06 single point in our DFT code, 4 runs (170 atoms): 523 to 592 s each on 16 vCPUs (AMD EPYC)."]}